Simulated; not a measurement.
{"formula": "Na2Pb2US6", "space_group": "C2/m", "property": "spin–orbit splittings at the band edges", "method": {"name": "r²SCAN with spin–orbit coupling", "program": "dft", "known_error": "In our tests on 11 semiconductors with no atom heavier than tellurium, r²SCAN's split-off energies were typically 5% under the measured ones (in Carrier and Wei, arXiv:cond-mat/0403409), while its gaps are usually too narrow, and its spin splittings have had only one test against measurement (Sakano et al., arXiv:1205.3005)."}, "notes": ["The bands, and so the gap, were made self-consistent with spin–orbit coupling, with no atom moved.", "The crystal has an inversion, which with time reversal keeps every level twofold, so no band's spins are split.", "Coordinates of k are in the reciprocal axes of the conventional cell.", "The remaining notes are on the crystal's structure and ground state.", "Without spin–orbit coupling, the gap in r²SCAN+rVV10 of a compound of Pb, Bi or Po can be far wider than the real one, as it is in PbTe and Bi₂Te₃.", "With spin–orbit coupling a gap in r²SCAN+rVV10 is usually too narrow, so it needn't be nearer the real one than the gap without."], "structure": {"cell": {"a": 7.284, "b": 12.06, "c": 6.823, "beta": 110.9}, "sites": [["Na", "4g", 0, 0.1792, 0], ["Pb", "4h", 0, 0.334, 0.5], ["U", "2c", 0, 0, 0.5], ["S", "4i", 0.2041, 0, 0.2686], ["S", "8j", 0.2266, 0.1519, 0.7325]], "relaxed_in": "r²SCAN+rVV10", "starting_structure": "a calculated one from the Alexandria database"}, "values": {"r²SCAN_gap_without_the_coupling_eV": 0.95, "r²SCAN_gap_with_the_coupling_eV": 0.73, "valence_top_at": "zone-boundary point k = (0.5, 0.5, 0)", "conduction_bottom_at": "near k = (0.33, 1, 0)", "valence_spin_splitting_meV": 0, "valence_spin_splitting_coefficient_α_eV_Å": 0, "conduction_spin_splitting_meV": 0, "conduction_spin_splitting_coefficient_α_eV_Å": 0}, "ground_state": {"method": "r²SCAN+rVV10", "program": "dft", "energy_above_hull_meV_per_atom": 51, "magnetic_order": "none"}, "notes_on_the_results": {"notes": ["Without the coupling, the conduction edge at the zone-boundary point k = (0.5, 0.5, 0) has three levels within 301 meV. With it, the second pair of levels there lies 419 meV higher than the first, and the third 633 meV higher. The closest fit to one threefold level has a split-off energy of 472 meV. That doesn't count as a value, since they may be unrelated f levels of U.", "Without the coupling, the valence edge isn't a threefold level that lies clear of the other bands, so it gets no split-off energy."]}, "run_times": {"this_property": ["r²SCAN single point, 2 runs (11 atoms): 13 s (36 k-points) and 13 s (135 k-points) on 4 vCPUs.", "r²SCAN single point with band energies (11 atoms, 36 k-points, bands at 84 k-points): 13 s on 16 vCPUs (Intel Xeon).", "r²SCAN single point with band energies (11 atoms, 36 k-points, bands at 24 k-points): 10 s on 4 vCPUs (AMD EPYC).", "r²SCAN+SOC single point with band energies (11 atoms, 36 k-points, with a search for the band edges over many further k-points): 9 s on 16 vCPUs (AMD EPYC).", "Together these used 8.3 vCPU-minutes."]}}